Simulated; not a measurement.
{"formula": "C3H3F3LiNO3S", "space_group": "P2_1/c", "property": "orbital make-up of the electronic states", "method": {"name": "r²SCAN+rVV10, with Löwdin's projections of the states", "program": "our DFT code", "known_error": "In our tests on 61 crystals, our DFT code and VASP agreed within 0.05 eV on a centre and 1 point on a share nine times in ten, but another choice of orbitals often changes a share by 10 to 60% of itself, and typically moves a centre by 0.1 eV, or by 0.3 for an early metal's d and 0.7 for a metal's p."}, "notes": ["Our DFT code projects the states on free atoms' orbitals, made orthogonal by Löwdin's method, and our own script averages over energy, so counts and shares are approximate.", "A shell's centre is the mean energy of the middle 80% of its filled states, over all its element's atoms, and its marks are the means around their 10% and 90% points. Its count includes its share of the bonds, so a formally empty shell has one too.", "What a shell has below the lowest energy that is counted, as in the 2s bands of N, O and F, is left out, so its count can be short.", "Energies are from the valence-band top, and states are counted down to −12 eV. A shell may have gaps between its marks, so its centre is a mean and needn't be a level. Weight in a distant band can pull a mark far out, and the centre too.", "The shares of the highest filled and the lowest empty state are means over any states that are degenerate with them. Those within 0.3 eV can differ, since a flatter band nearby can outweigh that state.", "The rest of the states lies in shells that aren't named, such as most elements' outer s, or in no orbital, as between the atoms. Most metals' empty p shells aren't projected on, so their neighbours' counts and shares take in part of that weight.", "The remaining notes are on the crystal's structure and ground state.", "The gap in r²SCAN+rVV10 is typically 20 to 30% too narrow, by our tests."], "structure": {"cell": {"a": 5.37, "b": 14.238, "c": 9.164, "beta": 89.57}, "sites": [["Li", "4e", 0.2113, 0.0609, 0.1725], ["C", "4e", 0.2186, 0.7429, 0.5506], ["C", "4e", 0.258, 0.0769, 0.5105], ["C", "4e", 0.2649, 0.1075, 0.66], ["O", "4e", 0.1143, 0.6094, 0.363], ["O", "4e", 0.2592, 0.5658, 0.6059], ["O", "4e", 0.4518, 0.1357, 0.0707], ["N", "4e", 0.2514, 0.0546, 0.3898], ["H", "4e", 0.0957, 0.0854, 0.7169], ["H", "4e", 0.2774, 0.1841, 0.6628], ["H", "4e", 0.4273, 0.078, 0.7141], ["S", "4e", 0.2923, 0.6254, 0.4784], ["F", "4e", -0.0103, 0.7435, 0.6082], ["F", "4e", 0.2295, 0.6927, 0.9444], ["F", "4e", 0.3822, 0.7342, 0.1529]], "relaxed_in": "r²SCAN+rVV10", "starting_structure": "a measured one from the Crystallography Open Database"}, "values": {"filled_shells": {"C 2p": {"electrons_per_atom": 2.3, "centre_eV": -4.28, "lower_mark_eV": -8.4, "upper_mark_eV": -1.2}, "O 2p": {"electrons_per_atom": 4.9, "centre_eV": -2.51, "lower_mark_eV": -6.1, "upper_mark_eV": -0.3}, "N 2p": {"electrons_per_atom": 3.6, "centre_eV": -2.0, "lower_mark_eV": -3.7, "upper_mark_eV": -1.2}, "H 1s": {"electrons_per_atom": 0.6, "centre_eV": -4.02, "lower_mark_eV": -5.8, "upper_mark_eV": -1.3}, "S 3p": {"electrons_per_atom": 1.4, "centre_eV": -5.57, "lower_mark_eV": -8.7, "upper_mark_eV": -3.7}, "F 2p": {"electrons_per_atom": 5.1, "centre_eV": -5.04, "lower_mark_eV": -8.6, "upper_mark_eV": -3.1}}, "shares_within_0.3_eV_of_the_valence_band_top_percent": {"O 2p": 97, "C 2p": 1, "N 2p": 1, "the rest": 1}, "shares_within_0.3_eV_of_the_conduction_band_bottom_percent": {"C 2p": 41, "N 2p": 32, "H 1s": 13, "S 3p": 1, "O 2p": 1, "the rest": 11}, "shares_of_the_highest_filled_state_percent": {"O 2p": 97, "C 2p": 1, "N 2p": 1, "the rest": 1}, "shares_of_the_lowest_empty_state_percent": {"C 2p": 44, "N 2p": 31, "H 1s": 11, "the rest": 13}}, "ground_state": {"method": "r²SCAN+rVV10", "program": "our DFT code", "energy_above_hull_meV_per_atom": 292, "magnetic_order": "none"}, "notes_on_the_results": {"notes": ["The remaining notes are on the crystal's structure and ground state.", "Its volume ends 8% smaller than in the measured structure from which it began. The calculation leaves out thermal and zero-point expansion."]}, "run_times": {"this_property": ["Our DFT code, r²SCAN+rVV10 single point with density of states (60 atoms, 45 k-points, 264-point k-mesh for the density of states): 2.5 min on 16 vCPUs (AMD EPYC)."]}}